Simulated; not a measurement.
{"formula": "Zr2Ni2Cu2GaAl", "space_group": "P-4m2", "property": "relaxed structure and formation energy", "method": {"name": "r²SCAN", "program": "dft", "known_error": "On alloys and other crystals with few anions or none in our tests, it missed measured formation enthalpies by 0.05 eV per atom and volumes by 1.5% on average. Its competing phases and elements may have used any of our builds. Put on one zero, their energies agreed within 0.13 meV per atom in nine of ten, but about one magnetic run in fifty ended in another state."}, "notes": ["A learned potential took the relaxation's first steps, and DFT finished it. No distortion of lower symmetry was looked for, except any that an order of spins or orbitals brings, so the crystal may be unstable against one.", "The hull is built from a list of measured and predicted phases of these elements, in the same method. Most of those were relaxed by a learned potential and then loosely by DFT, which in a few left the potential's cell as it was.", "In our tests the cohesive energies of 22 transition metals missed by 0.4 eV per atom on average, and a compound carries its elements' errors in proportion.", "The states at the Fermi level are averaged over about 0.1 eV.", "A label such as Zr1 counts that element's sites, in the structure's order.", "Our list of phases has no other structure of this formula, so none was compared."], "values": {"formation_energy_eV_per_atom": -0.486, "energy_above_hull_meV_per_atom": 42, "cohesive_energy_eV_per_atom": 4.85, "band_gap_eV": 0.0, "states_at_fermi_level_per_eV_per_atom": 0.37, "unenhanced_sommerfeld_coefficient_mJ_per_K2_per_mol_of_atoms": 0.88, "density_g_per_cm3": 7.56, "volume_Å3_per_atom": 14.38, "magnetic_order": "none", "dimensions_of_bonding": 3, "is_polar": false, "nearest_neighbours_Å": {"Ni–Al": 2.64, "Zr–Ni": 2.64, "Zr–Cu": 2.65, "Cu–Ga": 2.66}, "neighbours": {"Zr1": "4 Cu at 2.66 Å, 4 Ni at 2.67 Å, 4 Ga at 3.06 Å and 2 Al at 3.07 Å", "Zr2": "4 Ni at 2.64 Å, 4 Cu at 2.65 Å, 4 Al at 3.06 Å and 2 Ga at 3.07 Å", "Ni": "4 Zr (2 at 2.64 and 2 at 2.67 Å), 2 Al at 2.64 Å, 2 Ga at 2.67 Å and 6 Cu (1 at 3.03, 4 at 3.06 and 1 at 3.10 Å)", "Cu": "4 Zr (2 at 2.65 and 2 at 2.66 Å), 2 Al at 2.65 Å, 2 Ga at 2.66 Å and 6 Ni (1 at 3.03, 4 at 3.06 and 1 at 3.10 Å)", "Ga": "4 Cu at 2.66 Å, 4 Ni at 2.67 Å and 6 Zr (4 at 3.06 and 2 at 3.07 Å)", "Al": "4 Ni at 2.64 Å, 4 Cu at 2.65 Å and 6 Zr (4 at 3.06 and 2 at 3.07 Å)"}, "lowest_mixture_of_other_formulas": [{"formula": "ZrNiGa", "space_group": "P-62m", "share_of_atoms": 0.375, "formation_energy_eV_per_atom": -0.691, "structure_is_from": "the Materials Project"}, {"formula": "Zr6Cu16Al7", "space_group": "Fm-3m", "share_of_atoms": 0.19, "formation_energy_eV_per_atom": -0.39, "structure_is_from": "the Materials Project"}, {"formula": "Zr14Cu51", "space_group": "P-6", "share_of_atoms": 0.185, "formation_energy_eV_per_atom": -0.176, "structure_is_from": "the Materials Project"}, {"formula": "Ni2ZrAl", "space_group": "P6_3/mmc", "share_of_atoms": 0.183, "formation_energy_eV_per_atom": -0.639, "structure_is_from": "OQMD"}, {"formula": "NiAl", "space_group": "Pm-3m", "share_of_atoms": 0.067, "formation_energy_eV_per_atom": -0.676, "structure_is_from": "the Materials Project"}], "energy_above_that_mixture_meV_per_atom": 42}, "structure": {"cell": {"a": 4.332, "c": 6.132}, "sites": [["Zr", "1a", 0, 0, 0], ["Zr", "1c", 0.5, 0.5, 0.5], ["Ni", "2g", 0, 0.5, 0.2536], ["Cu", "2g", 0, 0.5, 0.7481], ["Ga", "1b", 0.5, 0.5, 0], ["Al", "1d", 0, 0, 0.5]], "relaxed_in": "r²SCAN", "before_relaxation": {"source": "a calculated one from the Open Quantum Materials Database", "space_group": "P-4m2", "cell": {"a": 4.365, "c": 6.177}, "sites": [["Zr", "1a", 0, 0, 0], ["Zr", "1c", 0.5, 0.5, 0.5], ["Ni", "2g", 0, 0.5, 0.2514], ["Cu", "2g", 0, 0.5, 0.7492], ["Ga", "1b", 0.5, 0.5, 0], ["Al", "1d", 0, 0, 0.5]]}}, "notes_on_the_results": {"notes": ["The formation energy is relative to ω-Zr (lower in r²SCAN than its usual form), ferromagnetic fcc Ni, fcc Cu, α-Ga and fcc Al.", "No lower state came from starting with parallel or opposed spins."]}, "run_times": {"relaxation_and_ground_state": ["The learned potential PET-OMat, first guess at the structure, which DFT may not use (8 atoms): 9 s on 4 vCPUs (AMD EPYC).", "r²SCAN single point, 11 runs: from 5 s (8 atoms, 256 k-points, light settings) to 40 s (16 atoms, 128 k-points, spin-polarised, light settings) on 4 vCPUs (AMD EPYC), summing to 3.5 min.", "r²SCAN relaxation (8 atoms, 360 k-points, 4 steps): 19 s on 4 vCPUs (AMD EPYC).", "r²SCAN relaxation (8 atoms, 768 k-points, 4 steps): 13 s on 16 vCPUs (AMD EPYC).", "r²SCAN single point with band energies (8 atoms, 392 k-points, bands at 186 k-points): 25 s on 4 vCPUs (AMD EPYC).", "Together these used 21 vCPU-minutes."]}}